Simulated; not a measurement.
{"material": "Cu(111) on Sc₂O₃(110) (bixbyite structure)", "family": "metal films on oxides and halides", "design": {"metal": "Cu(111)", "substrate": "Sc2O3(110)"}, "interface": "Cu(111) on Sc₂O₃(110) (bixbyite structure)", "metal_structure": "fcc", "model": "A clean film on a clean face, at 0 K. It is strained to a common cell with at least six of its atoms to a layer, and never to a smaller one or a multiple of that, even where the two lattices match, so it usually meets the face at many different sites. The work of adhesion is the work to part them, or twice the metal's surface energy if that is less. The contact angle follows from it by the Young–Dupré equation.", "method": "r²SCAN+rVV10 with PAW at 450 eV, in the DFT code. The learned potential PET-MAD searched for the face's reconstruction and the film's placing, and DFT relaxed the lowest that it found, with the ceramic's lower half held and the film's outer layers rigid. There is no dipole correction. Each material's crystal and surface energy, and an insulator's band edges, were calculated once beforehand, and aren't among this design's timed runs.", "check_against_measurements": {"summary": "The work of adhesion was compared with published wetting, mostly read at second hand (Harding 1970, Ogino 1973, Li 1992, Gladkikh 2015, and others). Nearly all is of liquid drops, whose works were divided by 0.78, the median ratio of the liquids' measured tensions to the calculated surface energies. On 46 pairs, changes were 0.73 J/m² off, against 0.84 for predicting none, but changes of substrate alone were no better than predicting none, and Fe, Co and Ni on silica came out about 1 J/m² too low. So the least change is supported only for a change of metal. A single contact angle, fitted to all pairs, does better, at 0.60. Pairs that reacted in the laboratory were left out, though some are allowed here, such as Ti on MgO. The angle was not scored, and the height and the barrier are unchecked. Three pairs that were found later, on Y₂O₃ and BaTiO₃, were missed by 0.4 to 0.6 J/m², and leave those figures nearly as they are. Only 16 of the listed crystals were compared, so the rest are unchecked, as are films of Sb, Bi and compounds.", "properties": {"work of adhesion": {"bar": "missed, with an error in a change of 0.73 J/m² where at most 0.45 was allowed, and 73% of signs right where 80% were needed", "least_change_taken_as_resolved": "0.8 J/m²"}}, "failed": {"a work of adhesion's change between two substrates": "an error in a change of 0.68 J/m², against a bar of 0.45 and 0.60 for predicting no change"}}, "work_of_adhesion_J_per_m2": 1.03, "work_to_part_J_per_m2": 1.03, "work_to_part_before_sides_relax_J_per_m2": 1.27, "work_to_part_by_PET_MAD_J_per_m2": 0.76, "contact_angle_degrees": 116, "metal_surface_energy_J_per_m2": 1.85, "ceramic_surface_energy_mean_of_both_faces_J_per_m2": 1.65, "first_layer_above_highest_ceramic_atom_angstrom": 2.03, "first_layer_to_nearest_ceramic_atom": {"Cu–Sc": {"least_angstrom": 2.61, "mean_angstrom": 3.02}, "Cu–O": {"least_angstrom": 1.99, "mean_angstrom": 2.75}}, "in_the_top_angstrom_of_a_cell_of_the_bare_face": "6 O and 4 Sc", "area_angstrom2": 136.2, "film_principal_strains": [0.0607, -0.0257], "angle_as_laid_between_film_shortest_in_plane_bond_and_face_shortest_repeat_degrees": 7.3, "k_mesh": [3, 2, 1], "electron_barrier_with_HSE06_edges_eV": 2.47, "ceramic_HSE06_gap_on_its_mesh_eV": 5.7, "barrier_range_over_the_middle_atoms_eV": 0.33, "barrier_definition": "The bulk's HSE06 conduction edge, lined up on the electrostatic potential at the slab's middle atoms, less the slab's r²SCAN+rVV10 Fermi level. The range is the span of those atoms' line-ups. That span is between single sites of a thin, relaxed slab, and isn't the mean's error. In 173 test designs the innermost atoms alone moved the mean by at most about 0.25 eV.", "bulk_HSE06_and_r2SCAN_edges_seconds_on_16_CPUs": 738, "structure_relaxed_by_PET_MAD": {"cell_angstrom": [[5.666, 8.012, 0.0], [-11.331, 8.012, 0.0], [0.0, 0.0, 31.785]], "elements": ["Sc", "Sc", "O", "O", "O", "O", "O", "O", "Sc", "Sc", "Sc", "Sc", "O", "O", "O", "O", "O", "O", "Sc", "Sc", "O", "O", "Sc", "Sc", "O", "O", "O", "O", "Sc", "Sc", "Sc", "Sc", "O", "O", "O", "O", "Sc", "Sc", "O", "O", "Sc", "Sc", "O", "O", "O", "O", "O", "O", "Sc", "Sc", "Sc", "Sc", "O", "O", "O", "O", "O", "O", "Sc", "Sc", "O", "O", "Sc", "Sc", "O", "O", "O", "O", "Sc", "Sc", "Sc", "Sc", "O", "O", "O", "O", "Sc", "Sc", "O", "O", "Sc", "Sc", "O", "O", "O", "O", "O", "O", "Sc", "Sc", "Sc", "Sc", "O", "O", "O", "O", "O", "O", "Sc", "Sc", "O", "O", "Sc", "Sc", "O", "O", "O", "O", "Sc", "Sc", "Sc", "Sc", "O", "O", "O", "O", "Sc", "Sc", "O", "O", "Sc", "Sc", "O", "O", "O", "O", "O", "O", "Sc", "Sc", "Sc", "Sc", "O", "O", "O", "O", "O", "O", "Sc", "Sc", "O", "O", "Sc", "Sc", "O", "O", "O", "O", "Sc", "Sc", "Sc", "Sc", "O", "O", "O", "O", "Sc", "Sc", "O", "O", "Cu", "Cu", "Cu", "Cu", "Cu", "Cu", "Cu", "Cu", "Cu", "Cu", "Cu", "Cu", "Cu", "Cu", "Cu", "Cu", "Cu", "Cu", "Cu", "Cu", "Cu", "Cu", "Cu", "Cu", "Cu", "Cu", "Cu", "Cu", "Cu", "Cu", "Cu", "Cu", "Cu", "Cu", "Cu", "Cu", "Cu", "Cu", "Cu", "Cu", "Cu", "Cu", "Cu", "Cu", "Cu", "Cu", "Cu", "Cu", "Cu", "Cu", "Cu", "Cu", "Cu", "Cu", "Cu", "Cu", "Cu", "Cu", "Cu", "Cu", "Cu", "Cu", "Cu", "Cu", "Cu", "Cu", "Cu", "Cu", "Cu", "Cu", "Cu", "Cu", "Cu", "Cu", "Cu", "Cu", "Cu", "Cu", "Cu", "Cu", "Cu", "Cu", "Cu", "Cu", "Cu", "Cu", "Cu", "Cu", "Cu", "Cu", "Cu", "Cu", "Cu", "Cu", "Cu", "Cu"], "positions_angstrom": [[1.056, 5.086, 5.617], [-1.777, 13.098, 5.617], [-5.975, 9.213, 5.5], [2.523, 9.213, 5.5], [-6.553, 14.744, 5.508], [-3.72, 6.732, 5.508], [0.433, 7.026, 5.58], [-8.065, 7.026, 5.58], [-7.3, 10.674, 5.794], [1.199, 10.674, 5.794], [-1.653, 6.725, 5.796], [-4.486, 14.737, 5.796], [-10.475, 8.684, 5.874], [-1.977, 8.684, 5.874], [-0.839, 4.728, 5.83], [-3.671, 12.741, 5.83], [2.112, 3.327, 5.669], [-0.72, 11.339, 5.669], [-4.054, 8.734, 5.96], [4.444, 8.734, 5.96], [-6.486, 11.991, 7.0], [-3.653, 3.979, 7.0], [1.596, 7.855, 7.01], [-6.903, 7.855, 7.01], [2.138, 5.746, 7.156], [-6.36, 5.746, 7.156], [-0.69, 2.316, 7.304], [-3.523, 10.328, 7.304], [-7.094, 13.99, 7.326], [-4.261, 5.977, 7.326], [1.361, 2.012, 7.245], [-1.472, 10.024, 7.245], [-7.857, 9.677, 7.42], [0.641, 9.677, 7.42], [-2.196, 6.198, 7.683], [-5.028, 14.211, 7.683], [-4.458, 12.124, 7.621], [-1.625, 4.112, 7.621], [3.655, 7.965, 7.674], [-4.843, 7.965, 7.674], [-7.31, 11.16, 8.888], [1.189, 11.16, 8.888], [-10.514, 8.743, 8.933], [-2.015, 8.743, 8.933], [0.821, 7.304, 8.915], [-7.677, 7.304, 8.915], [1.894, 3.238, 8.996], [-0.939, 11.25, 8.996], [1.614, 5.288, 9.134], [-6.884, 5.288, 9.134], [-4.035, 9.291, 9.107], [-1.202, 1.279, 9.107], [-0.41, 4.862, 9.195], [-3.242, 12.874, 9.195], [-7.555, 13.186, 9.267], [-4.722, 5.174, 9.267], [-5.269, 11.015, 9.269], [-2.437, 3.002, 9.269], [-1.206, 6.878, 9.362], [-9.705, 6.878, 9.362], [-4.995, 8.108, 10.507], [3.503, 8.108, 10.507], [-9.721, 9.876, 10.559], [-1.223, 9.876, 10.559], [-7.57, 10.054, 10.587], [0.928, 10.054, 10.587], [-5.253, 13.876, 10.77], [-2.42, 5.863, 10.77], [-7.082, 8.01, 10.808], [1.416, 8.01, 10.808], [-1.422, 4.009, 10.836], [-4.255, 12.021, 10.836], [-0.412, 2.149, 10.91], [-3.245, 10.161, 10.91], [1.897, 5.97, 11.083], [-6.601, 5.97, 11.083], [4.046, 6.153, 11.085], [-4.452, 6.153, 11.085], [-0.669, 7.912, 11.157], [-9.168, 7.912, 11.157], [-4.451, 9.159, 12.312], [-1.613, 1.145, 12.321], [-0.41, 4.988, 12.427], [-3.25, 13.011, 12.424], [1.898, 2.817, 12.427], [-0.934, 10.827, 12.419], [-5.258, 11.151, 12.484], [-2.421, 3.131, 12.491], [-1.619, 6.721, 12.56], [-4.45, 14.741, 12.568], [-7.288, 10.734, 12.581], [1.208, 10.73, 12.576], [-7.567, 12.792, 12.689], [-4.74, 4.772, 12.672], [-6.489, 8.74, 12.733], [2.013, 8.735, 12.728], [4.846, 7.283, 12.751], [-3.656, 7.284, 12.742], [1.62, 4.872, 12.838], [-6.885, 4.869, 12.835], [-9.303, 8.012, 14.008], [-0.801, 7.999, 13.988], [-1.218, 3.853, 14.053], [-4.05, 11.874, 14.046], [-3.514, 9.792, 14.06], [-0.677, 1.769, 14.088], [2.18, 6.333, 14.276], [-6.335, 6.331, 14.27], [-9.915, 10.019, 14.289], [-1.422, 10.016, 14.278], [4.257, 6.014, 14.315], [-4.258, 6.001, 14.293], [-4.994, 13.695, 14.399], [-2.177, 5.664, 14.37], [-7.828, 10.262, 14.6], [0.666, 10.242, 14.588], [-7.291, 8.16, 14.524], [1.204, 8.157, 14.51], [0.827, 4.016, 14.671], [-2.013, 12.022, 14.65], [-1.654, 7.114, 15.79], [-4.465, 15.144, 15.828], [-7.672, 12.771, 16.008], [-4.848, 4.727, 15.957], [-4.883, 11.283, 15.872], [-2.039, 3.254, 15.889], [4.75, 7.248, 15.975], [-3.785, 7.234, 15.928], [-4.078, 9.265, 16.033], [-1.216, 1.276, 16.095], [1.638, 5.284, 16.111], [-6.864, 5.278, 16.121], [-6.121, 8.882, 16.17], [2.392, 8.882, 16.169], [-10.391, 9.218, 16.205], [-1.915, 9.182, 16.164], [0.407, 6.984, 16.212], [-8.085, 6.999, 16.23], [-6.901, 10.874, 16.402], [1.579, 10.852, 16.4], [0.707, 4.13, 17.497], [-2.119, 12.037, 17.442], [-6.818, 13.868, 17.562], [-4.021, 5.826, 17.507], [-1.952, 5.994, 17.451], [-4.71, 14.037, 17.546], [-8.066, 9.86, 17.814], [0.372, 9.792, 17.805], [-1.401, 4.062, 17.648], [-4.204, 12.043, 17.638], [-7.132, 7.99, 17.67], [1.348, 7.991, 17.635], [2.56, 6.421, 17.969], [-5.981, 6.35, 17.902], [-3.774, 9.952, 17.979], [-0.868, 2.012, 18.076], [1.213, 2.256, 17.881], [-1.669, 10.174, 17.872], [-6.23, 11.947, 18.16], [-3.444, 3.893, 18.115], [-7.999, 16.81, 20.176], [-9.133, 19.324, 20.019], [-4.218, 14.166, 19.901], [-5.327, 16.451, 20.211], [-6.514, 18.725, 20.115], [-7.676, 21.296, 20.232], [-0.416, 11.575, 20.281], [-1.533, 13.902, 20.003], [-2.814, 16.14, 20.238], [-3.956, 18.475, 20.442], [-5.147, 20.795, 20.109], [-6.234, 23.24, 20.144], [1.008, 13.604, 20.318], [-0.145, 15.92, 20.248], [-1.475, 18.13, 19.898], [-2.562, 20.462, 20.225], [-9.295, 14.743, 20.011], [-10.6, 17.312, 20.039], [2.511, 15.525, 20.213], [1.384, 17.829, 19.933], [-5.699, 12.157, 20.103], [-6.78, 14.516, 20.339], [-1.776, 9.502, 20.415], [-2.953, 11.908, 20.277], [-7.986, 15.376, 22.23], [-9.133, 17.756, 22.111], [-4.266, 12.678, 22.144], [-5.313, 14.98, 22.207], [-6.54, 17.347, 22.204], [-7.693, 19.695, 22.136], [-0.34, 10.024, 22.255], [-1.568, 12.378, 22.235], [-2.764, 14.605, 22.128], [-3.949, 16.979, 22.287], [-5.181, 19.396, 22.242], [-6.253, 21.715, 22.19], [1.071, 12.016, 22.202], [-0.201, 14.385, 22.241], [-1.374, 16.694, 22.193], [-2.445, 18.99, 22.223], [-3.709, 21.371, 22.175], [-10.479, 15.712, 22.094], [2.445, 14.038, 22.245], [1.284, 16.381, 22.182], [0.086, 18.618, 22.022], [-6.776, 12.987, 22.226], [3.9, 15.99, 22.258], [-3.048, 10.384, 22.24], [-7.954, 13.864, 24.229], [-9.134, 16.201, 24.229], [-4.177, 11.194, 24.229], [-5.357, 13.531, 24.229], [-6.537, 15.868, 24.229], [-7.718, 18.204, 24.229], [-0.4, 8.523, 24.229], [-1.58, 10.86, 24.229], [-2.76, 13.197, 24.229], [-3.941, 15.534, 24.229], [-5.121, 17.871, 24.229], [-6.301, 20.208, 24.229], [1.017, 10.526, 24.229], [-0.164, 12.863, 24.229], [-1.344, 15.2, 24.229], [-2.524, 17.537, 24.229], [-3.705, 19.874, 24.229], [-4.885, 22.211, 24.229], [2.433, 12.529, 24.229], [1.253, 14.866, 24.229], [0.072, 17.203, 24.229], [-1.108, 19.54, 24.229], [3.85, 14.532, 24.229], [2.669, 16.869, 24.229], [-7.796, 16.758, 26.285], [-8.977, 19.095, 26.285], [-4.019, 14.087, 26.285], [-5.2, 16.424, 26.285], [-6.38, 18.761, 26.285], [-7.56, 21.098, 26.285], [-0.242, 11.416, 26.285], [-1.423, 13.753, 26.285], [-2.603, 16.09, 26.285], [-3.783, 18.427, 26.285], [-4.964, 20.764, 26.285], [-6.144, 23.101, 26.285], [1.174, 13.419, 26.285], [-0.006, 15.756, 26.285], [-1.187, 18.093, 26.285], [-2.367, 20.43, 26.285], [-9.213, 14.755, 26.285], [-10.393, 17.092, 26.285], [2.59, 15.422, 26.285], [1.41, 17.759, 26.285], [-5.436, 12.084, 26.285], [-6.616, 14.421, 26.285], [-1.659, 9.413, 26.285], [-2.839, 11.75, 26.285]]}, "structure_relaxed_by_DFT": {"cell_angstrom": [[5.666, 8.012, 0.0], [-11.331, 8.012, 0.0], [0.0, 0.0, 31.785]], "elements": ["Sc", "Sc", "O", "O", "O", "O", "O", "O", "Sc", "Sc", "Sc", "Sc", "O", "O", "O", "O", "O", "O", "Sc", "Sc", "O", "O", "Sc", "Sc", "O", "O", "O", "O", "Sc", "Sc", "Sc", "Sc", "O", "O", "O", "O", "Sc", "Sc", "O", "O", "Sc", "Sc", "O", "O", "O", "O", "O", "O", "Sc", "Sc", "Sc", "Sc", "O", "O", "O", "O", "O", "O", "Sc", "Sc", "O", "O", "Sc", "Sc", "O", "O", "O", "O", "Sc", "Sc", "Sc", "Sc", "O", "O", "O", "O", "Sc", "Sc", "O", "O", "Sc", "Sc", "O", "O", "O", "O", "O", "O", "Sc", "Sc", "Sc", "Sc", "O", "O", "O", "O", "O", "O", "Sc", "Sc", "O", "O", "Sc", "Sc", "O", "O", "O", "O", "Sc", "Sc", "Sc", "Sc", "O", "O", "O", "O", "Sc", "Sc", "O", "O", "Sc", "Sc", "O", "O", "O", "O", "O", "O", "Sc", "Sc", "Sc", "Sc", "O", "O", "O", "O", "O", "O", "Sc", "Sc", "O", "O", "Sc", "Sc", "O", "O", "O", "O", "Sc", "Sc", "Sc", "Sc", "O", "O", "O", "O", "Sc", "Sc", "O", "O", "Cu", "Cu", "Cu", "Cu", "Cu", "Cu", "Cu", "Cu", "Cu", "Cu", "Cu", "Cu", "Cu", "Cu", "Cu", "Cu", "Cu", "Cu", "Cu", "Cu", "Cu", "Cu", "Cu", "Cu", "Cu", "Cu", "Cu", "Cu", "Cu", "Cu", "Cu", "Cu", "Cu", "Cu", "Cu", "Cu", "Cu", "Cu", "Cu", "Cu", "Cu", "Cu", "Cu", "Cu", "Cu", "Cu", "Cu", "Cu", "Cu", "Cu", "Cu", "Cu", "Cu", "Cu", "Cu", "Cu", "Cu", "Cu", "Cu", "Cu", "Cu", "Cu", "Cu", "Cu", "Cu", "Cu", "Cu", "Cu", "Cu", "Cu", "Cu", "Cu", "Cu", "Cu", "Cu", "Cu", "Cu", "Cu", "Cu", "Cu", "Cu", "Cu", "Cu", "Cu", "Cu", "Cu", "Cu", "Cu", "Cu", "Cu", "Cu", "Cu", "Cu", "Cu", "Cu", "Cu"], "positions_angstrom": [[1.056, 5.086, 5.617], [-1.777, 13.098, 5.617], [-5.975, 9.213, 5.5], [2.523, 9.213, 5.5], [-6.553, 14.744, 5.508], [-3.72, 6.732, 5.508], [0.433, 7.026, 5.58], [-8.065, 7.026, 5.58], [-7.3, 10.674, 5.794], [1.199, 10.674, 5.794], [-1.653, 6.725, 5.796], [-4.486, 14.737, 5.796], [-10.475, 8.684, 5.874], [-1.977, 8.684, 5.874], [-0.839, 4.728, 5.83], [-3.671, 12.741, 5.83], [2.112, 3.327, 5.669], [-0.72, 11.339, 5.669], [-4.054, 8.734, 5.96], [4.444, 8.734, 5.96], [-6.486, 11.991, 7.0], [-3.653, 3.979, 7.0], [1.596, 7.855, 7.01], [-6.903, 7.855, 7.01], [2.138, 5.746, 7.156], [-6.36, 5.746, 7.156], [-0.69, 2.316, 7.304], [-3.523, 10.328, 7.304], [-7.094, 13.99, 7.326], [-4.261, 5.977, 7.326], [1.361, 2.012, 7.245], [-1.472, 10.024, 7.245], [-7.857, 9.677, 7.42], [0.641, 9.677, 7.42], [-2.196, 6.198, 7.683], [-5.028, 14.211, 7.683], [-4.458, 12.124, 7.621], [-1.625, 4.112, 7.621], [3.655, 7.965, 7.674], [-4.843, 7.965, 7.674], [-7.31, 11.16, 8.888], [1.189, 11.16, 8.888], [-10.514, 8.743, 8.933], [-2.015, 8.743, 8.933], [0.821, 7.304, 8.915], [-7.677, 7.304, 8.915], [1.894, 3.238, 8.996], [-0.939, 11.25, 8.996], [1.614, 5.288, 9.134], [-6.884, 5.288, 9.134], [-4.035, 9.291, 9.107], [-1.202, 1.279, 9.107], [-0.41, 4.862, 9.195], [-3.242, 12.874, 9.195], [-7.555, 13.186, 9.267], [-4.722, 5.174, 9.267], [-5.269, 11.015, 9.269], [-2.437, 3.002, 9.269], [-1.206, 6.878, 9.362], [-9.705, 6.878, 9.362], [-4.995, 8.108, 10.507], [3.503, 8.108, 10.507], [-9.721, 9.876, 10.559], [-1.223, 9.876, 10.559], [-7.57, 10.054, 10.587], [0.928, 10.054, 10.587], [-5.253, 13.876, 10.77], [-2.42, 5.863, 10.77], [-7.082, 8.01, 10.808], [1.416, 8.01, 10.808], [-1.422, 4.009, 10.836], [-4.255, 12.021, 10.836], [-0.412, 2.149, 10.91], [-3.245, 10.161, 10.91], [1.897, 5.97, 11.083], [-6.601, 5.97, 11.083], [4.046, 6.153, 11.085], [-4.452, 6.153, 11.085], [-0.669, 7.912, 11.157], [-9.168, 7.912, 11.157], [-4.458, 9.161, 12.314], [-1.619, 1.148, 12.323], [-0.406, 4.996, 12.411], [-3.245, 13.014, 12.409], [1.894, 2.822, 12.413], [-0.939, 10.832, 12.405], [-5.262, 11.158, 12.474], [-2.424, 3.14, 12.48], [-1.622, 6.721, 12.563], [-4.453, 14.74, 12.57], [-7.292, 10.737, 12.582], [1.207, 10.734, 12.576], [-7.566, 12.793, 12.68], [-4.737, 4.775, 12.665], [-6.49, 8.74, 12.725], [2.013, 8.737, 12.719], [4.844, 7.289, 12.742], [-3.657, 7.289, 12.735], [1.621, 4.877, 12.846], [-6.884, 4.873, 12.837], [-9.306, 8.021, 13.985], [-0.806, 8.012, 13.97], [-1.209, 3.86, 14.047], [-4.046, 11.877, 14.042], [-3.513, 9.796, 14.043], [-0.673, 1.778, 14.065], [2.178, 6.347, 14.265], [-6.335, 6.342, 14.257], [-9.915, 10.03, 14.284], [-1.424, 10.022, 14.271], [4.251, 6.021, 14.314], [-4.258, 6.01, 14.295], [-4.999, 13.694, 14.377], [-2.176, 5.669, 14.358], [-7.831, 10.268, 14.583], [0.662, 10.253, 14.566], [-7.297, 8.169, 14.526], [1.202, 8.169, 14.513], [0.828, 4.024, 14.654], [-2.012, 12.026, 14.634], [-1.66, 7.131, 15.781], [-4.476, 15.156, 15.806], [-7.664, 12.773, 15.974], [-4.837, 4.736, 15.933], [-4.874, 11.29, 15.857], [-2.027, 3.268, 15.869], [4.735, 7.262, 15.946], [-3.786, 7.248, 15.911], [-4.075, 9.282, 16.037], [-1.214, 1.291, 16.082], [1.646, 5.32, 16.127], [-6.859, 5.303, 16.114], [-6.116, 8.891, 16.148], [2.4, 8.893, 16.144], [-10.399, 9.221, 16.179], [-1.932, 9.196, 16.147], [0.399, 7.018, 16.197], [-8.093, 7.021, 16.212], [-6.898, 10.883, 16.392], [1.586, 10.868, 16.379], [0.711, 4.113, 17.448], [-2.131, 12.061, 17.405], [-6.828, 13.875, 17.539], [-4.013, 5.834, 17.496], [-1.943, 5.993, 17.413], [-4.733, 14.028, 17.47], [-8.08, 9.867, 17.758], [0.355, 9.832, 17.697], [-1.388, 4.066, 17.634], [-4.209, 12.066, 17.628], [-7.134, 8.005, 17.658], [1.342, 8.027, 17.626], [2.533, 6.416, 17.882], [-5.966, 6.375, 17.835], [-3.783, 9.969, 17.976], [-0.88, 2.017, 18.042], [1.214, 2.248, 17.867], [-1.657, 10.203, 17.849], [-6.235, 11.954, 18.138], [-3.434, 3.894, 18.106], [-8.018, 16.81, 20.19], [-9.156, 19.299, 19.993], [-4.219, 14.161, 19.997], [-5.332, 16.458, 20.21], [-6.522, 18.724, 20.087], [-7.702, 21.272, 20.218], [-0.429, 11.55, 20.275], [-1.557, 13.894, 20.059], [-2.826, 16.143, 20.231], [-3.965, 18.485, 20.421], [-5.163, 20.792, 20.139], [-6.256, 23.221, 20.143], [0.989, 13.587, 20.297], [-0.154, 15.905, 20.232], [-1.462, 18.124, 19.98], [-2.566, 20.481, 20.235], [-9.322, 14.745, 20.001], [-10.587, 17.265, 20.105], [2.486, 15.51, 20.211], [1.381, 17.818, 19.912], [-5.714, 12.166, 20.071], [-6.796, 14.53, 20.319], [-1.776, 9.484, 20.383], [-2.971, 11.892, 20.263], [-8.0, 15.356, 22.213], [-9.151, 17.741, 22.124], [-4.259, 12.667, 22.143], [-5.333, 14.978, 22.198], [-6.556, 17.334, 22.183], [-7.708, 19.678, 22.115], [-0.364, 10.011, 22.246], [-1.584, 12.368, 22.22], [-2.779, 14.62, 22.14], [-3.954, 16.98, 22.264], [-5.195, 19.373, 22.225], [-6.286, 21.704, 22.182], [1.054, 12.005, 22.181], [-0.202, 14.373, 22.221], [-1.376, 16.684, 22.183], [-2.464, 18.982, 22.21], [-3.728, 21.358, 22.168], [-10.503, 15.686, 22.112], [2.437, 14.021, 22.223], [1.265, 16.377, 22.165], [0.079, 18.629, 22.021], [-6.778, 12.98, 22.203], [3.882, 15.987, 22.238], [-3.045, 10.363, 22.214], [-7.954, 13.845, 24.207], [-9.134, 16.182, 24.207], [-4.177, 11.174, 24.207], [-5.357, 13.511, 24.207], [-6.537, 15.848, 24.207], [-7.718, 18.185, 24.207], [-0.4, 8.503, 24.207], [-1.58, 10.84, 24.207], [-2.76, 13.177, 24.207], [-3.941, 15.514, 24.207], [-5.121, 17.851, 24.207], [-6.301, 20.188, 24.207], [1.017, 10.506, 24.207], [-0.164, 12.843, 24.207], [-1.344, 15.18, 24.207], [-2.524, 17.517, 24.207], [-3.704, 19.854, 24.207], [-4.885, 22.191, 24.207], [2.433, 12.509, 24.207], [1.253, 14.846, 24.207], [0.073, 17.183, 24.207], [-1.108, 19.52, 24.207], [3.85, 14.512, 24.207], [2.669, 16.849, 24.207], [-7.796, 16.738, 26.263], [-8.977, 19.075, 26.263], [-4.019, 14.067, 26.263], [-5.2, 16.404, 26.263], [-6.38, 18.741, 26.263], [-7.56, 21.078, 26.263], [-0.242, 11.397, 26.263], [-1.422, 13.734, 26.263], [-2.603, 16.07, 26.263], [-3.783, 18.407, 26.263], [-4.964, 20.744, 26.263], [-6.144, 23.081, 26.263], [1.174, 13.4, 26.263], [-0.006, 15.737, 26.263], [-1.186, 18.074, 26.263], [-2.367, 20.41, 26.263], [-9.213, 14.735, 26.263], [-10.393, 17.072, 26.263], [2.591, 15.403, 26.263], [1.41, 17.74, 26.263], [-5.436, 12.064, 26.263], [-6.616, 14.401, 26.263], [-1.659, 9.394, 26.263], [-2.839, 11.73, 26.263]]}, "run_times": ["search of a film's placings with PET-MAD (256 atoms): 142 s on 16 vCPUs (AMD EPYC).", "r²SCAN+rVV10 relaxation of a slab (256 atoms): 749 s on 60 vCPUs (AMD EPYC).", "r²SCAN+rVV10 relaxation of a slab, 4 runs (96 to 160 atoms): 68 to 599 s each on 16 vCPUs (AMD EPYC, Intel Xeon).", "r²SCAN+rVV10 levels of a slab (256 atoms): 207 s on 60 vCPUs (AMD EPYC)."]}